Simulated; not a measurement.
{"formula": "Sr2(NO3)(OH)3", "space_group": "P-62m", "property": "point defect", "of": {"defect": "La on Sr's site"}, "method": {"name": "r²SCAN supercell at one k-point, searched from several starting structures in PBEsol, corrected for its size, and set against HSE06's band edges", "program": "VASP 6.6.1, with our DFT code for the band edges and the permittivity, and pydefect 0.10.1 for the correction"}, "notes": ["Charges from +1 to −1 were calculated, in a supercell of 72 atoms whose images lie 9.7 Å apart. There, at one mean-value k-point, away from Γ, VASP relaxed ten defect structures with PBEsol, and then, with r²SCAN, the best at each charge that the defect held. A relaxation stops, often at its first step in the second functional, once it is predicted to gain under 4 meV more in the first or 8 meV in the second, and that gain is counted. One that runs out of steps may have up to 50 meV left. The size correction (after Kumagai and Oba) uses a static permittivity of 7.8 to 8.8 by axis.", "The remaining notes are on the crystal's structure and ground state.", "The gap in r²SCAN is typically 20 to 30% too narrow, by our tests."], "caution": "Some of these results are doubtful; see the notes after them.", "structure": {"cell": {"a": 6.596, "c": 3.555}, "sites": [["Sr", "2c", "1/3", "2/3", 0], ["N", "1a", 0, 0, 0], ["H", "3g", 0.3082, 0, 0.5], ["O", "3f", 0.8102, 0, 0], ["O", "3g", 0.4543, 0, 0.5]], "relaxed_in": "r²SCAN", "starting_structure": "a measured one from the Crystallography Open Database"}, "values": {"host_band_gap_eV": 4.74, "stable_charges": [1, 0], "further_charges_may_be_stable": true, "transition_levels": [{"charges": "+1/0", "above_valence_band_eV": null, "below_conduction_band_eV": null}], "formation_energy_with_fermi_level_at_valence_band_top_eV": {"+1": -2.04, "0": null}, "formation_energy_with_fermi_level_in_mid_gap_eV": 0.33, "growth_for_these_energies": {"chemical_potentials_from_elements_at_0_K_eV": {"La": -8.3, "Sr": -5.34}, "in_equilibrium_with": ["N₂ gas at 1000 K and 1 bar", "solid Sr(OH)₂ from the Materials Project", "solid La₂O₃ from the Materials Project", "solid SrO from the Materials Project"]}, "unpaired_electrons": {"+1": 0, "0": 1}}, "ground_state": {"method": "r²SCAN", "program": "our DFT code", "energy_above_hull_meV_per_atom": 0, "magnetic_order": "none"}, "notes_on_the_results": {"notes": ["Aligned by the mean electrostatic potential, HSE06's valence-band top lies 0.85 eV below r²SCAN's, and its conduction-band bottom 0.59 eV above r²SCAN's, whose gap is 3.30 eV with the supercell's settings. Unless it is said below, a deep level stays put while those edges move, so its depth changes by that edge's shift.", "It isn't known whether the defect can turn negative.", "At a charge of +1, it has 9 O at 2.53 to 2.78 Å and 6 H at 2.90 Å, where Sr had 9 O at 2.62 to 2.80 Å and 6 H at 2.90 Å. At a charge of 0 the defect has the localised electron. 34% of its orbital is on one N, with 61% in all on three O nearby. The N's 3 bonds to O, of 1.26 Å, lengthen by 0.07 Å. The N moves 0.27 Å out of the plane of those three.", "By these energies the crystal can't form from H₂, N₂ and O₂ at 1000 K and 1 bar (−0.71 eV for H, −1.03 eV for N and −1.10 eV for O), so the growth that needs the least of those gases is taken, whether or not it is the best.", "The following capture's numbers are only for information, and aren't settled, since the energy of one of its two charges isn't. At a charge of 0 the defect can capture a hole from the valence-band top, which frees 2.99 eV. The atoms then move, by 2.2 amu^½ Å in mass-weighted distance, and give 1.87 eV to phonons, so the emission peaks at 1.11 eV. Of that relaxation, 0.44 eV is the correction for the cell's size, mostly for the ions' polarisation beyond it. The motion and its forces are only those within the cell. By the forces that set off that motion, the phonons' mean energy is 93 meV, and so the Huang–Rhys factor is 20. That makes the band 0.98 eV wide at half its height in the cold, and 1.01 eV at 300 K. The two states' parabolas cross 0.16 eV up, which is the classical barrier to capture without light. Any error in HSE06's gap passes into these energies.", "Where La has a partly filled d or f shell, its levels are less sure, since r²SCAN misplaces such a shell. At a charge of −1 the extra electrons spread widely from each of the search's usual starting structures that settled in PBEsol, whose conduction band lies too low. So four distorted starting structures were relaxed again at a k-point where that band lies 0.13 eV higher. None gave a settled structure with those electrons localised in the gap. A DX centre isn't ruled out.", "At a charge of 0 the electron is loosely trapped. In our tests such ones came out up to 1.1 eV deeper than in HSE06, so that charge's energy and levels aren't settled.", "These numbers aren't settled, and are only for information. With the Fermi level at the valence-band top, the formation energy came out at 0.95 eV at a charge of 0. A localised carrier's energy is from an orbital of the distorted cell without it, and moves with its band edge from r²SCAN to HSE06. Counted from the valence-band top, the runs put the level (+1/0) at 2.99 eV.", "With the Fermi level less than 2.04 eV above the valence-band top its energy is below zero, so it would form until it had pushed the Fermi level back.", "Only the nearest neighbours are listed, so longer bonds may be left out. HSE06 often makes so wide a gap too narrow, by a few tenths of an eV or, in the widest, by over 2 eV, so levels may lie further from one edge or both than is given, and one just inside the true gap may be missed. The edges' error also passes into the formation energies of charged states, and of those with a shallow or localised carrier."], "on_the_method": {"known_error": "Twenty donors' levels were 0.15 eV from measured ones on average, but the seven deeper than 0.1 eV were 0.4 off and the worst 1.4; formation energies were 0.5 eV off for Schottky and Frenkel pairs, nearly all in halides, and a like calculation of neutral oxygen vacancies was 0.8 eV off."}}, "run_times": {"this_property": ["Our DFT code, r²SCAN single point (12 atoms, 112 k-points): 6 s on 4 vCPUs (AMD EPYC).", "Our DFT code, HSE06 single point with band energies (12 atoms, 54 k-points, bands at 2 k-points): 23 s on 16 vCPUs (AMD EPYC).", "Our DFT code, r²SCAN single point with band energies (12 atoms, 200 k-points, bands at 4 k-points): 7 s on 4 vCPUs (AMD EPYC).", "Our DFT code, r²SCAN DFPT Γ-point phonons, permittivity and Born charges with their ground state (12 atoms, 112 k-points, further k-points of its own for the field's response): 17 s on 16 vCPUs (AMD EPYC).", "pydefect, finite-size charge corrections, 13 runs: 2 to 3 s each on 4 vCPUs (AMD EPYC), summing to 37 s.", "Its runs, timed or not, include those on the perfect crystal, and any on an element, but not those behind its hull of competing phases."]}}